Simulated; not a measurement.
{"formula": "CsCeBeSe4", "space_group": "P2_1/m", "property": "Bader charges", "method": {"name": "r²SCAN+rVV10, with Bader's analysis of the density", "program": "our DFT code", "known_error": "In our tests on over 100 crystals, our DFT code's and VASP's mean charges of an element differed by 0.01 e in the median, and by about 0.3 e at most, in perchlorates, where our DFT code's match a calculation with all the electrons."}, "notes": ["Sites are numbered by element in the order of the structure's list, and are given only where an element's atoms differ by 0.05 e or more.", "A Bader charge is not an oxidation state: in a salt it's usually smaller, and in an alloy it also counts how the atoms share the space.", "Our own script averages the atoms' charges, and gives any maximum of the density on a bond between two like atoms of a non-metal or metalloid to those atoms.", "Electrons between the atoms, as in an electride, count as an atom's unless the density has a maximum there.", "The remaining notes are on the crystal's structure and ground state.", "r²SCAN leaves the 4f electron of trivalent Ce at the Fermi level, which can make an insulator a metal. A partly filled 4f shell has several states in r²SCAN, and a calculation can end in one that is up to 0.1 eV per atom above the lowest.", "r²SCAN+rVV10 can give a metal moments that are too large, or that the real one lacks, and can choose the wrong order."], "caution": "The crystal's structure or ground state is in some doubt; see the notes after the results.", "values": {"mean_charges_e": {"Cs": 0.8, "Ce": 1.85, "Be": 1.62, "Se": -1.07}, "charges_of_unlike_sites_e": {"Se1": -1.28, "Se2": -1.18, "Se3": -0.9}, "mean_basin_volumes_Å3": {"Cs": 38.1, "Ce": 19.1, "Be": 2.4, "Se": 33.5}}, "structure": {"cell": {"a": 7.051, "b": 5.773, "c": 9.931, "beta": 104.58}, "sites": [["Cs", "2e", 0.2368, 0.25, 0.0389], ["Ce", "2e", 0.2633, 0.25, 0.5536], ["Be", "2e", 0.7376, 0.25, 0.6611], ["Se", "2e", 0.5505, 0.25, 0.8041], ["Se", "2e", 0.5973, 0.25, 0.4347], ["Se", "4f", 0.0058, 0.0038, 0.3019]], "relaxed_in": "r²SCAN+rVV10", "starting_structure": "a calculated one from the Alexandria database"}, "ground_state": {"method": "r²SCAN+rVV10", "program": "our DFT code", "energy_above_hull_meV_per_atom": 57, "magnetic_order": "ferromagnetic", "kind_of_order_is_decided_in_this_method": false}, "notes_on_the_results": {"notes": ["The remaining notes are on the crystal's structure and ground state.", "The magnetic order is undecided, since the lowest states are too close to rank with confidence."]}, "run_times": {"this_property": ["Our DFT code, r²SCAN+rVV10 single point with Bader charges (14 atoms, 240 k-points, spin-polarised): 3.6 min on 16 vCPUs (Intel Xeon)."]}}